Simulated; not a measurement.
{"formula": "TbCuIn", "space_group": "P-62m", "property": "Bader charges", "method": {"name": "r²SCAN, with Bader's analysis of the density", "program": "our DFT code", "known_error": "In our tests on ten compounds of lanthanides with 4f in the core, our DFT code's charge on the lanthanide was 0.03 to 0.08 e higher than VASP's, and no other element's differed by more."}, "notes": ["Sites are numbered by element in the order of the structure's list, and are given only where an element's atoms differ by 0.05 e or more.", "A Bader charge is not an oxidation state: in a salt it's usually smaller, and in an alloy it also counts how the atoms share the space.", "Our own script averages the atoms' charges, and gives any maximum of the density on a bond between two like atoms of a non-metal or metalloid to those atoms.", "Electrons between the atoms, as in an electride, count as an atom's unless the density has a maximum there.", "The remaining notes are on the crystal's structure and ground state.", "Tb is calculated as trivalent, with its 4f electrons held in the core, so their moment and levels are left out. Its PAW file is pslibrary's, regenerated with an added f projector that was set by agreement with VASP."], "values": {"mean_charges_e": {"Tb": 1.47, "Cu": -0.99, "In": -0.48}, "charges_of_unlike_sites_e": {"Cu1": -0.73, "Cu2": -1.12}, "mean_basin_volumes_Å3": {"Tb": 18.2, "Cu": 20.0, "In": 24.6}}, "structure": {"cell": {"a": 7.491, "c": 3.876}, "sites": [["Tb", "3f", 0.4105, 0, 0], ["Cu", "1a", 0, 0, 0], ["Cu", "2d", "1/3", "2/3", 0.5], ["In", "3g", 0.7456, 0, 0.5]], "relaxed_in": "r²SCAN", "starting_structure": "a calculated one from the Materials Project"}, "ground_state": {"method": "r²SCAN", "program": "our DFT code", "energy_above_hull_meV_per_atom": 0, "magnetic_order_without_4f_moments": "none"}, "run_times": {"this_property": ["Our DFT code, r²SCAN single point with Bader charges (9 atoms, 637 k-points): 54 s on 4 vCPUs (AMD EPYC)."]}}